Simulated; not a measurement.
{"series": "Responses to fields and strains: Fluorite oxides with 1 Ba on cation sites and 1 anion vacancy, in a cell of 32 formula units, as a (001) film at +3% strain", "what_changes": "the host", "about": "These values are gathered from the members' own records, and the series may have further members that aren't given here. A pair of members is compared in the methods that have both. The methods disagree on it if two put it in opposite orders, each by more than any stated margin, and it's otherwise too close to tell if one is within that margin. Signs are counted likewise. A percentage is null where the mean size is within the margin. Agreement between methods doesn't show that they're right.", "quantities": [{"quantity": "the polar phase's static permittivity normal to the film", "methods_and_checks": ["DFT, for one domain at 0 K, from structures that the learned potential PET-MAD proposed. Each functional has its own relaxations. Against measurements, the static permittivity of stress-free cells in r²SCAN+rVV10 had errors of −31 to +145% (8 values) in HfO2 and its alloys and −11 to +27% (6 values) in ZrO2 and its alloys."], "members": [{"member": "Hf0.5Zr0.5O2", "r²SCAN+rVV10": 30.3, "PBEsol": 31.8, "LDA": 27.5}, {"member": "HfO2", "r²SCAN+rVV10": 28.3, "PBEsol": 30.7, "LDA": 25.5}, {"member": "ZrO2", "r²SCAN+rVV10": 31.9, "PBEsol": 33.3, "LDA": 29.9}], "agreement": {"margin": 0.3, "all methods": {"on_each_member's_sign": {"agree": 3, "disagree": 0}, "on_each_pair's_order": {"agree": 3, "disagree": 0}}, "PBEsol against r²SCAN+rVV10": {"on_each_member's_sign": {"agree": 3, "disagree": 0}, "on_each_pair's_order": {"agree": 3, "disagree": 0}, "mean_difference": 1.77, "mean_absolute_difference_as_percent_of_the_mean_size": 5.9, "mean_absolute_difference_in_changes_between_members_as_percent_of_their_mean_size": 27.8}, "LDA against r²SCAN+rVV10": {"on_each_member's_sign": {"agree": 3, "disagree": 0}, "on_each_pair's_order": {"agree": 3, "disagree": 0}, "mean_difference": -2.53, "mean_absolute_difference_as_percent_of_the_mean_size": 8.4, "mean_absolute_difference_in_changes_between_members_as_percent_of_their_mean_size": 22.2}}}, {"quantity": "the polar phase's e33, in C/m²", "methods_and_checks": ["DFT, for one domain at 0 K, from structures that the learned potential PET-MAD proposed. Each functional has its own relaxations. Signs are for an axis along the polarisation, as counted from the fluorite structure. This quantity wasn't checked against measurements in HfO2 or ZrO2."], "members": [{"member": "Hf0.5Zr0.5O2", "r²SCAN+rVV10": -2.91, "PBEsol": -2.91, "LDA": -2.46}, {"member": "HfO2", "r²SCAN+rVV10": -3.12, "PBEsol": -3.34, "LDA": -2.44}, {"member": "ZrO2", "r²SCAN+rVV10": -2.55, "PBEsol": -2.53, "LDA": -2.53}], "agreement": {"margin": 0.015, "all methods": {"on_each_member's_sign": {"agree": 3, "disagree": 0}, "on_each_pair's_order": {"agree": 0, "disagree": 3}}, "PBEsol against r²SCAN+rVV10": {"on_each_member's_sign": {"agree": 3, "disagree": 0}, "on_each_pair's_order": {"agree": 3, "disagree": 0}, "mean_difference": -0.0667, "mean_absolute_difference_as_percent_of_the_mean_size": 2.8, "mean_absolute_difference_in_changes_between_members_as_percent_of_their_mean_size": 42.1}, "LDA against r²SCAN+rVV10": {"on_each_member's_sign": {"agree": 3, "disagree": 0}, "on_each_pair's_order": {"agree": 0, "disagree": 3}, "mean_difference": 0.383, "mean_absolute_difference_as_percent_of_the_mean_size": 13.4, "mean_absolute_difference_in_changes_between_members_as_percent_of_their_mean_size": 115.8}}}, {"quantity": "the polar phase's d33 with its plane clamped, in pm/V", "methods_and_checks": ["DFT, for one domain at 0 K, from structures that the learned potential PET-MAD proposed. Each functional has its own relaxations. Signs are for an axis along the polarisation, as counted from the fluorite structure. This quantity wasn't checked against measurements in HfO2 or ZrO2."], "members": [{"member": "Hf0.5Zr0.5O2", "note": "Its own record lists a doubt. The polar phase's softest strain has a modulus of 33 GPa in r²SCAN+rVV10, 28 GPa in PBEsol and 56 GPa in LDA, so the constants d that involve it are uncertain.", "r²SCAN+rVV10": -10.42, "PBEsol": -11.39, "LDA": -7.88}, {"member": "HfO2", "note": "Its own record lists a doubt. The polar phase's softest strain has a modulus of 35 GPa in r²SCAN+rVV10, 26 GPa in PBEsol and 55 GPa in LDA, so the constants d that involve it are uncertain.", "r²SCAN+rVV10": -11.18, "PBEsol": -14.29, "LDA": -7.66}, {"member": "ZrO2", "note": "Its own record lists a doubt. The polar phase's softest strain has a modulus of 37 GPa in r²SCAN+rVV10, 32 GPa in PBEsol and 53 GPa in LDA, so the constants d that involve it are uncertain.", "r²SCAN+rVV10": -8.67, "PBEsol": -9.14, "LDA": -8.35}], "agreement": {"margin": 0.05, "all methods": {"on_each_member's_sign": {"agree": 3, "disagree": 0}, "on_each_pair's_order": {"agree": 0, "disagree": 3}}, "PBEsol against r²SCAN+rVV10": {"on_each_member's_sign": {"agree": 3, "disagree": 0}, "on_each_pair's_order": {"agree": 3, "disagree": 0}, "mean_difference": -1.52, "mean_absolute_difference_as_percent_of_the_mean_size": 15.0, "mean_absolute_difference_in_changes_between_members_as_percent_of_their_mean_size": 105.2}, "LDA against r²SCAN+rVV10": {"on_each_member's_sign": {"agree": 3, "disagree": 0}, "on_each_pair's_order": {"agree": 0, "disagree": 3}, "mean_difference": 2.13, "mean_absolute_difference_as_percent_of_the_mean_size": 21.1, "mean_absolute_difference_in_changes_between_members_as_percent_of_their_mean_size": 127.5}}}, {"quantity": "the monoclinic phase's static permittivity normal to the film, with its long axis (when stress-free) in the film's plane and its twofold axis in the film's plane", "methods_and_checks": ["DFT, for one domain at 0 K, from structures that the learned potential PET-MAD proposed. Each functional has its own relaxations. Against measurements, the static permittivity of stress-free cells in r²SCAN+rVV10 had errors of −31 to +145% (8 values) in HfO2 and its alloys and −11 to +27% (6 values) in ZrO2 and its alloys."], "members": [{"member": "Hf0.5Zr0.5O2", "r²SCAN+rVV10": 20.9, "r²SCAN": 21.4, "PBEsol": 22.0, "LDA": 20.9}, {"member": "HfO2", "r²SCAN+rVV10": 19.5, "r²SCAN": 20.0, "PBEsol": 20.7, "LDA": 19.7}, {"member": "ZrO2", "r²SCAN+rVV10": 22.2, "r²SCAN": 22.7, "PBEsol": 23.3, "LDA": 21.9}], "agreement": {"margin": 0.2, "all methods": {"on_each_member's_sign": {"agree": 3, "disagree": 0}, "on_each_pair's_order": {"agree": 3, "disagree": 0}}, "r²SCAN against r²SCAN+rVV10": {"on_each_member's_sign": {"agree": 3, "disagree": 0}, "on_each_pair's_order": {"agree": 3, "disagree": 0}, "mean_difference": 0.5, "mean_absolute_difference_as_percent_of_the_mean_size": 2.4, "mean_absolute_difference_in_changes_between_members_as_percent_of_their_mean_size": 0.0}, "PBEsol against r²SCAN+rVV10": {"on_each_member's_sign": {"agree": 3, "disagree": 0}, "on_each_pair's_order": {"agree": 3, "disagree": 0}, "mean_difference": 1.13, "mean_absolute_difference_as_percent_of_the_mean_size": 5.4, "mean_absolute_difference_in_changes_between_members_as_percent_of_their_mean_size": 3.7}, "LDA against r²SCAN+rVV10": {"on_each_member's_sign": {"agree": 3, "disagree": 0}, "on_each_pair's_order": {"agree": 3, "disagree": 0}, "mean_difference": -0.0333, "mean_absolute_difference_as_percent_of_the_mean_size": 0.8, "mean_absolute_difference_in_changes_between_members_as_percent_of_their_mean_size": 18.5}}}]}